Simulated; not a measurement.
{"formula": "Ba2La2ZnW2O12", "space_group": "R-3", "property": "relaxed structure and formation energy", "method": {"name": "r²SCAN", "program": "dft", "known_error": "On oxides and halides in our tests, it missed measured formation enthalpies by 0.07 eV per atom and volumes by 1% on average. Its competing phases and elements may have used any of our builds. Put on one zero, their energies agreed within 0.13 meV per atom in nine of ten, but about one magnetic run in fifty ended in another state."}, "notes": ["A learned potential took the relaxation's first steps, and DFT finished it. No distortion of lower symmetry was looked for, except any that an order of spins or orbitals brings, so the crystal may be unstable against one.", "The values with spin–orbit coupling rest on a further run, with no atom moved. All the others leave it out.", "The hull is built from a list of measured and predicted phases of these elements, in the same method. Most of those were relaxed by a learned potential and then loosely by DFT, which in a few left the potential's cell as it was.", "In our tests the cohesive energies of 22 transition metals missed by 0.4 eV per atom on average, and a compound carries its elements' errors in proportion.", "A label such as O1 counts that element's sites, in the structure's order.", "In a wide-gap oxide of Ti, V, Nb, Ta, Mo or W, the gap in r²SCAN is typically 0 to 15% below the measured edge of absorption, by our tests."], "values": {"formation_energy_eV_per_atom": -2.975, "energy_above_hull_meV_per_atom": 4, "cohesive_energy_eV_per_atom": 6.31, "band_gap_eV": 3.66, "gap_is_direct": true, "least_direct_gap_eV": 3.66, "density_g_per_cm3": 7.6, "volume_Å3_per_atom": 13.54, "magnetic_order": "none", "formation_energy_with_spin_orbit_eV_per_atom": -2.97, "band_gap_with_spin_orbit_eV": 3.59, "least_direct_gap_with_spin_orbit_eV": 3.59, "dimensions_of_bonding": 3, "is_polar": false, "nearest_neighbours_Å": {"W–O": 1.85, "Zn–O": 2.11, "La–O": 2.47, "Ba–O": 2.67}, "neighbours": {"Ba": "12 O at 2.67 to 3.19 Å [distorted BaO₁₂ anticuboctahedron]", "La": "9 O (3 at 2.47, 3 at 2.66 and 3 at 2.72 Å) [3 more O at 3.23 Å]", "Zn": "6 O at 2.11 Å [ZnO₆ octahedron, angles 83 to 97°]", "W": "6 O (3 at 1.85 and 3 at 2.01 Å) [WO₆ octahedron, angles 84 to 99°]", "O1": "1 W at 1.85 Å, 3 Ba (1 at 2.67, 1 at 2.82 and 1 at 3.10 Å) and 1 La at 2.72 Å", "O2": "1 W at 2.01 Å, 1 Zn at 2.11 Å (W–O–Zn 157°), 2 La at 2.47 and 2.66 Å and 1 Ba at 3.19 Å"}, "shortest_distances_of_other_pairs_Å": {"La–W": 3.45, "La–Zn": 3.47, "Ba–W": 3.55, "Ba–Zn": 3.67, "Ba–Ba": 3.75, "La–La": 3.97}, "lowest_mixture_of_other_formulas": [{"formula": "BaLa2WO7", "space_group": "P2_1/c", "share_of_atoms": 0.579, "formation_energy_eV_per_atom": -3.28, "structure_is_from": "the Materials Project"}, {"formula": "BaWO4", "space_group": "I4_1/a", "share_of_atoms": 0.316, "formation_energy_eV_per_atom": -2.875, "structure_is_from": "the Materials Project"}, {"formula": "ZnO", "space_group": "P6_3mc", "share_of_atoms": 0.105, "formation_energy_eV_per_atom": -1.636, "structure_is_from": "the Materials Project"}], "energy_above_that_mixture_meV_per_atom": 4}, "measured": ["Measured: band gap 3.75 eV (powder, diffuse reflectance)."], "structure": {"cell": {"a": 5.698, "c": 27.456}, "sites": [["Ba", "6c", 0, 0, 0.1338], ["La", "6c", 0, 0, 0.293], ["Zn", "3a", 0, 0, 0], ["W", "6c", 0, 0, 0.4185], ["O", "18f", 0.0084, 0.4662, 0.1175], ["O", "18f", 0.0283, 0.4476, 0.2949]], "relaxed_in": "r²SCAN", "before_relaxation": {"source": "a calculated one from the Open Quantum Materials Database", "space_group": "R-3", "cell": {"a": 5.699, "c": 27.286}, "sites": [["Ba", "6c", 0, 0, 0.1331], ["La", "6c", 0, 0, 0.2928], ["Zn", "3a", 0, 0, 0], ["W", "6c", 0, 0, 0.419], ["O", "18f", 0.0048, 0.4664, 0.1184], ["O", "18f", 0.028, 0.4436, 0.2952]]}}, "notes_on_the_results": {"notes": ["Through its 12 O, Ba shares faces with 3 Ba, 4 La, 1 Zn and 3 W, and corners with 6 Ba, 3 La and 3 W. Through its 9 O, La shares faces with 4 Ba and 1 W, edges with 3 La, 3 Zn and 3 W, and corners with 3 Ba. Through its 6 O, Zn shares faces with 2 Ba, edges with 6 La, and corners with 6 W. Through its 6 O, W shares faces with 3 Ba and 1 La, edges with 3 La, and corners with 3 Ba and 3 Zn.", "The formation energy is relative to bcc Ba, double hcp La, hcp Zn, bcc W and O₂ molecules.", "Another structure of this formula, one from the Materials Project in space group R-3m, lies 80 meV per atom above the crystal.", "No moments survive from a start with parallel spins.", "The band gap is direct, at a point near k = (0, 0.52, 0.17). The valence bands are as high at the zone-boundary point k = (0.5, 0, 0.5), to within 0.01 eV. Here k is in the reciprocal axes of the conventional cell."]}, "run_times": {"relaxation_and_ground_state": ["r²SCAN single point, 2 runs (19 atoms, 32 k-points): 6 s and 19 s (spin-polarised) on 4 vCPUs.", "r²SCAN single point (19 atoms, 196 k-points): 8 s on 16 vCPUs (AMD EPYC).", "r²SCAN relaxation (19 atoms, 32 k-points, 6 steps): 24 s on 4 vCPUs (Intel Xeon).", "r²SCAN single point with band energies, 2 runs (19 atoms, 32 k-points): 8 s (bands at 61 k-points) and 10 s (bands at 64 k-points) on 16 vCPUs (AMD EPYC).", "r²SCAN+SOC single point with band energies (19 atoms, 32 k-points, bands at 10 k-points): 12 s on 16 vCPUs (AMD EPYC).", "Together these used 13 vCPU-minutes."]}}